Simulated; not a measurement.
{"formula": "Zr5Te6", "space_group": "P-3m1", "property": "surface energy and work function", "of": {"face": "(1 0 -1 0)", "termination": "Te, with 2 Te at 0.08 Å, 2 Zr at 0.87 Å and Zr at 1.18 Å beneath it as cut"}, "method": {"name": "r²SCAN+rVV10 on a slab", "program": "dft", "known_error": "In our r²SCAN tests, work functions were 0.2 eV too low on average and up to 0.7 (37 faces of 16 crystals), and five elements' mean surface energies within 21% of measurement; compounds' are untested."}, "notes": ["The surface stress is rough: in our test on one face of a metal, it went from 0.8 to 1.9 N/m with the mesh and the thickness.", "The cut breaks 12.0 Zr–Te (2.89 to 3.05 Å) and 7.2 Zr–Zr (3.21 to 3.76 Å) bonds per nm², for the two new faces together.", "The slab is bare and stoichiometric. A learned potential (PET-OMat) chose its cut and starting positions, from which r²SCAN+rVV10 relaxed it. A reconstruction may have been missed, and no other thickness was tried.", "The values leave out spin–orbit coupling."], "values": {"surface_energy_J_per_m2": 0.89, "work_function_eV": 4.26, "tensile_surface_stress_averaged_over_directions_N_per_m": 0.5, "outer_atoms_move_out_from_slab_middle_A": {"Te": 0.06}}, "structure": {"cell": {"a": 11.764, "c": 7.111}, "sites": [["Zr", "1a", 0, 0, 0], ["Zr", "2d", "1/3", "2/3", 0.4888], ["Zr", "6g", 0.2976, 0, 0], ["Zr", "6h", 0.3634, 0, 0.5], ["Te", "6i", 0.1068, 0.8932, 0.2898], ["Te", "6i", 0.2244, 0.7756, 0.7546], ["Te", "6i", 0.441, 0.559, 0.2083]], "relaxed_in": "r²SCAN+rVV10", "starting_structure": "a calculated one from the Materials Project", "slab": {"atoms": 66, "thickness_A": 20.4, "surface_cell": {"a": 7.11, "b": 11.76, "gamma": 90.0}}}, "ground_state": {"method": "r²SCAN+rVV10", "program": "dft", "energy_above_hull_meV_per_atom": 21, "magnetic_order": "none"}, "run_times": {"this_property": ["The learned potential PET-OMat, first guess at the structure, which DFT may not use (33 atoms): 11 s on 4 vCPUs (AMD EPYC).", "The learned potential PET-OMat, screening and relaxations of candidate slabs, 4 runs: from 56 s (at most 112 atoms, 1 face) to 4.1 min (at most 141 atoms, 3 faces) on 16 vCPUs, summing to 8.9 min.", "r²SCAN+rVV10 relaxation in a fixed cell, 4 runs (66 atoms, cell with vacuum): from 1.7 min (16 k-points, 6 steps) to 3.8 min (12 k-points, 6 steps) on 16 vCPUs (AMD EPYC), summing to 9.6 min.", "r²SCAN+rVV10 single point, 7 runs: from 34 s (33 atoms, 250 k-points) to 3.1 min (66 atoms, 24 k-points, cell with vacuum) on 16 vCPUs (AMD EPYC), summing to 11 min.", "Together these used 7.8 vCPU-hours.", "These runs were for 4 cuts of its faces together."]}}